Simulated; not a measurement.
{"formula": "ScRh2Ge", "space_group": "I4/mmm", "property": "surface energy and work function", "of": {"face": "(1 0 1)", "termination": "half a plane of Ge, with Rh at 0.89 Å beneath it as cut"}, "method": {"name": "r²SCAN on a slab", "program": "dft", "known_error": "In our r²SCAN tests, work functions were 0.2 eV too low on average and up to 0.7 (37 faces of 16 crystals), and five elements' mean surface energies within 21% of measurement; compounds' are untested."}, "notes": ["The surface stress is rough: in our test on one face of a metal, it went from 0.8 to 1.9 N/m with the mesh and the thickness.", "The cut leaves half of one plane on each side, and a face that ends in a whole plane can have very different values.", "The cut breaks 23.9 Rh–Ge (2.70 Å), 12.0 Rh–Rh (2.95 Å), 12.0 Sc–Ge (2.95 Å) and 12.0 Sc–Rh (2.70 Å) bonds per nm², for the two new faces together.", "The slab is bare and stoichiometric. A learned potential (PET-OMat) chose its cut and starting positions, from which r²SCAN relaxed it. A reconstruction may have been missed, and no other thickness was tried."], "caution": "The crystal's structure or ground state is in some doubt; see the notes after the results.", "structure": {"cell": {"a": 4.169, "c": 6.845}, "sites": [["Sc", "2a", 0, 0, 0], ["Rh", "4d", 0, 0.5, 0.25], ["Ge", "2b", 0, 0, 0.5]], "relaxed_in": "r²SCAN", "starting_structure": "a calculated one from the Alexandria database", "slab": {"atoms": 32, "thickness_A": 14.2, "surface_cell": {"a": 4.52, "b": 7.43, "gamma": 95.2}}}, "values": {"surface_energy_J_per_m2": 1.93, "work_function_eV": 4.56, "tensile_surface_stress_averaged_over_directions_N_per_m": 0.9, "outer_atoms_move_out_from_slab_middle_A": {"Ge": -0.21}}, "ground_state": {"method": "r²SCAN", "program": "dft", "energy_above_hull_meV_per_atom": 19, "magnetic_order": "none"}, "notes_on_the_results": {"notes": ["Another cut of this face gives 1.84 J/m², as the mean of its two sides.", "Another cut of this face gives 1.87 J/m².", "The remaining notes are on the crystal's structure and ground state.", "Learned potentials relaxed some other structures of this formula and put them higher, and DFT didn't calculate them, so one may still be lower."]}, "run_times": {"this_property": ["The learned potential PET-OMat, first guess at the structure, which DFT may not use (4 atoms): 9 s on 4 vCPUs (AMD EPYC).", "The learned potential PET-OMat, screening and relaxations of candidate slabs, 3 runs (at most 112 atoms): from 27 s (1 face) to 2.0 min (13 faces) on 16 vCPUs (AMD EPYC), summing to 2.9 min.", "r²SCAN relaxation in a fixed cell, 7 runs (cell with vacuum): from 25 s (20 atoms, 81 k-points, 5 steps) to 63 s (40 atoms, 49 k-points, 4 steps) on 16 vCPUs (Intel Xeon), summing to 5.5 min.", "r²SCAN single point, 10 runs: from 31 s (20 atoms, 169 k-points, cell with vacuum) to 93 s (40 atoms, 100 k-points, cell with vacuum) on 16 vCPUs (Intel Xeon), summing to 10 min.", "r²SCAN single point, 3 runs (4 atoms): from 38 s to 66 s (both of those: 3,211 k-points) on 4 vCPUs (Intel Xeon), summing to 2.5 min.", "Together these used 5.2 vCPU-hours.", "These runs were for 7 cuts of its faces together."]}}